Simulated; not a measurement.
{"formula": "Bi2(O2)F6", "space_group": "P2_1/c", "property": "relaxed structure and formation energy", "method": {"name": "r²SCAN", "program": "dft", "known_error": "On oxides and halides in our tests, it missed measured formation enthalpies by 0.07 eV per atom and volumes by 1% on average. Its competing phases and elements may have used any of our builds. Put on one zero, their energies agreed within 0.13 meV per atom in nine of ten, but about one magnetic run in fifty ended in another state."}, "notes": ["The values with spin–orbit coupling rest on a further run, with no atom moved and the spins started along c. All the others leave it out. In our tests on four compounds of Pb, formation energies lay 0.12 eV per atom below measured enthalpies on average without the coupling, and 0.03 below with it.", "The hull is built from a list of measured and predicted phases of these elements, in the same method. Most of those were relaxed by a learned potential and then loosely by DFT, which in a few left the potential's cell as it was.", "The formula unit of a net moment is BiOF₃.", "Without spin–orbit coupling, which lowers free atoms of Tl, Pb, Bi and Po, the cohesive energy is too high.", "A label such as F1 counts that element's sites, in the structure's order.", "The formation energy is relative to rhombohedral Bi, O₂ molecules and F₂ molecules.", "Its gap is called direct or indirect in the zone of the magnetic cell, which is twice as large as the crystal's primitive cell and folds its bands.", "Where the moments lie on non-metals, the gap in r²SCAN can be far narrower than a hybrid functional's.", "r²SCAN can choose the wrong magnetic order, or give one to a crystal that really has none."], "caution": "Some of these results are doubtful; see the notes after them.", "structure": {"cell": {"a": 4.386, "b": 11.662, "c": 5.943, "beta": 94.75}, "sites": [["Bi", "4e", 0.2169, 0.1522, 0.4602], ["O", "4e", 0.1089, 0.5097, 0.5656], ["F", "4e", 0.051, 0.723, 0.3759], ["F", "4e", 0.2484, 0.5647, 0.0505], ["F", "4e", 0.4099, 0.1815, 0.8174]], "relaxed_in": "r²SCAN", "before_relaxation": {"source": "a calculated one from the Alexandria database", "space_group": "P2_1/c", "cell": {"a": 4.418, "b": 11.757, "c": 6.124, "beta": 95.92}, "sites": [["Bi", "4e", 0.2256, 0.154, 0.4744], ["O", "4e", 0.1077, 0.5099, 0.5691], ["F", "4e", 0.0331, 0.7175, 0.3607], ["F", "4e", 0.2538, 0.5678, 0.0408], ["F", "4e", 0.4301, 0.1869, 0.8292]]}}, "values": {"formation_energy_eV_per_atom": -2.001, "energy_above_hull_meV_per_atom": 95, "cohesive_energy_eV_per_atom": 3.55, "band_gap_eV": 2.85, "gap_is_direct": false, "least_direct_gap_eV": 2.89, "density_g_per_cm3": 6.18, "volume_Å3_per_atom": 15.15, "magnetic_order": "antiferromagnetic", "kind_of_order_is_decided_in_this_method": false, "net_moment_μB_per_formula_unit": 0.0, "formation_energy_with_spin_orbit_eV_per_atom": -1.884, "band_gap_with_spin_orbit_eV": 2.83, "dimensions_of_bonding": 3, "is_polar": false, "nearest_neighbours_Å": {"O–O": 1.2, "Bi–F": 2.15}, "neighbours": {"Bi": "7 F at 2.15 to 2.59 Å and 1 O at 3.02 Å", "O": "1 O at 1.20 Å and 1 Bi at 3.02 Å (O–O–Bi 117°)", "F1": "2 Bi at 2.15 and 2.38 Å (111° apart)", "F2": "3 Bi (1 at 2.28, 1 at 2.56 and 1 at 2.59 Å)", "F3": "2 Bi at 2.25 and 2.31 Å (111° apart)"}, "shortest_distances_of_other_pairs_Å": {"Bi–Bi": 3.75}, "lowest_mixture_of_other_formulas": [{"formula": "BiF3", "space_group": "Pnma", "share_of_atoms": 0.8, "formation_energy_eV_per_atom": -2.612, "structure_is_from": "the Materials Project"}, {"formula": "O2", "space_group": "C2/m", "share_of_atoms": 0.2, "formation_energy_eV_per_atom": -0.028, "structure_is_from": "the Materials Project"}], "energy_above_that_mixture_meV_per_atom": 95}, "notes_on_the_results": {"notes": ["DFT reaches this structure both by itself and after a learned potential has taken the relaxation's first steps. No distortion of lower symmetry was looked for, except any that an order of spins or orbitals brings, so the crystal may be unstable against one.", "The lowest orders that were compared lie within 1 meV per magnetic atom of each other, so in this method the crystal would order only below about 10 K, if at all, unless other pairs of spins couple more strongly.", "Through its 1 O and 7 F, Bi shares edges with 4 Bi, and corners with 2 Bi.", "The magnetic order is undecided, since the lowest states are too close to rank with confidence.", "The gap depends on the order: in r²SCAN and on the same k-points, another state, with a net moment of 1.0 μB per formula unit, has a gap that is 0.12 eV narrower."]}, "run_times": {"relaxation_and_ground_state": ["The learned potential PET-MAD, first guess at the structure, which DFT may not use (20 atoms): 16 s on 4 vCPUs (AMD EPYC).", "r²SCAN single point, 8 runs (20 atoms): from 9 s (20 k-points, light settings) to 22 s (30 k-points, spin-polarised) on 4 vCPUs (AMD EPYC), summing to 1.8 min.", "r²SCAN single point, 4 runs (40 atoms, spin-polarised, light settings): from 7 s to 9 s (both of those: 10 k-points) on 16 vCPUs (AMD EPYC), summing to 33 s.", "r²SCAN relaxation, 5 runs (spin-polarised): from 13 s (20 atoms, 20 k-points, 6 steps) to 43 s (40 atoms, 72 k-points, 2 steps) on 16 vCPUs (AMD EPYC), summing to 2.0 min.", "r²SCAN single point with band energies, 3 runs (40 atoms, spin-polarised): from 21 s (12 k-points, bands at 11 k-points) to 95 s (72 k-points, bands at 64 k-points) on 16 vCPUs (AMD EPYC), summing to 2.6 min.", "r²SCAN+SOC single point with band energies (40 atoms, 12 k-points, bands at 11 k-points): 47 s on 16 vCPUs (AMD EPYC).", "Together these used 1.7 vCPU-hours."]}}